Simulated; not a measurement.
{"material": "amorphous Si₇₅Al₂₅ oxynitride with 51% N", "nominal_atomic_percent": {"Al": 10.02, "N": 30.55, "O": 29.35, "Si": 30.07}, "how_its_cells_were_made": "The learned potential PET-MAD-S 1.6 cooled 6 melts of about 99 atoms (starting temperature 3700 to 4300 K) at 82 to 94 K/ps, with its pressure corrected to DFT's, to 45% of their starting temperature, and then to 300 K in a few ps. VASP, in r²SCAN+rVV10 without spin, then relaxed each glass's atoms and volume at 0 K. Springs kept the hot anions from pairing. So fast a quench leaves more disorder than a real glass has, and the composition may really crystallise or unmix.", "cell": "Number 4 of 6. One cell's values scatter about the glass's.", "atoms_in_the_cell": {"Al": 10, "N": 30, "O": 30, "Si": 30}, "structure": {"method": "A learned potential's quench, last relaxed in r²SCAN+rVV10 by our DFT code.", "cubic_cell_side_angstrom": 10.528, "positions_angstrom": {"Al": [[3.95, 0.08, 8.58], [0.28, 7.49, 2.69], [4.28, 9.09, 4.67], [3.27, 10.28, 1.69], [5.63, 8.84, 0.18], [0.3, 3.83, 6.85], [9.83, 8.5, 5.35], [2.19, 8.06, 7.04], [6.59, 0.23, 8.3], [7.93, 4.77, 10.34]], "N": [[8.24, 6.99, 7.86], [2.74, 1.37, 8.88], [4.74, 2.75, 0.52], [3.34, 8.77, 8.6], [0.31, 3.3, 2.51], [3.33, 2.64, 3.65], [1.41, 3.7, 8.36], [5.11, 0.43, 7.3], [3.62, 6.82, 7.01], [6.95, 8.82, 1.53], [9.14, 3.83, 9.37], [6.04, 5.54, 6.36], [9.19, 2.07, 4.25], [1.36, 0.79, 4.59], [0.83, 3.55, 5.09], [0.46, 4.94, 0.36], [2.79, 4.44, 1.64], [7.29, 0.98, 0.91], [5.46, 2.8, 5.53], [0.33, 8.05, 6.78], [5.73, 7.55, 9.38], [0.45, 2.03, 10.48], [4.52, 3.43, 8.06], [5.34, 0.05, 9.85], [1.98, 9.93, 0.23], [2.36, 6.98, 0.28], [0.54, 8.73, 3.95], [8.28, 7.35, 5.23], [8.08, 1.18, 8.88], [2.42, 1.53, 1.45]], "O": [[9.07, 4.93, 3.99], [0.96, 5.95, 2.89], [6.41, 4.5, 9.6], [10.41, 0.63, 2.37], [6.0, 8.09, 6.9], [7.31, 0.22, 3.56], [3.88, 5.11, 9.86], [0.21, 6.86, 9.03], [2.73, 9.17, 5.68], [4.99, 0.11, 4.68], [8.93, 7.35, 2.67], [7.18, 0.87, 6.06], [4.7, 7.44, 4.6], [6.72, 6.12, 3.47], [9.33, 10.28, 4.97], [10.44, 7.64, 0.96], [7.22, 3.3, 7.45], [4.94, 6.06, 1.51], [9.19, 9.63, 0.51], [4.05, 8.76, 0.89], [7.58, 9.37, 9.18], [5.11, 0.42, 1.92], [8.16, 7.05, 10.49], [3.07, 9.53, 3.29], [2.79, 2.35, 6.34], [10.1, 5.4, 6.85], [5.45, 3.91, 2.98], [9.69, 2.52, 7.11], [3.9, 4.94, 4.92], [7.45, 4.79, 1.46]], "Si": [[8.24, 6.35, 3.87], [6.77, 10.39, 2.13], [7.16, 6.91, 6.5], [8.1, 0.9, 4.78], [5.62, 1.27, 0.48], [2.83, 2.81, 7.93], [7.41, 7.68, 9.13], [4.71, 7.7, 8.0], [4.93, 3.91, 9.66], [2.82, 8.56, 10.29], [4.53, 6.23, 5.68], [3.52, 5.73, 0.76], [5.51, 1.09, 5.85], [8.59, 8.18, 1.15], [0.3, 3.63, 9.7], [6.13, 5.21, 2.27], [4.57, 3.59, 4.32], [0.71, 6.56, 10.49], [1.83, 9.68, 4.38], [9.99, 6.8, 7.58], [2.07, 2.39, 4.87], [8.26, 0.19, 10.23], [1.87, 1.03, 10.25], [5.82, 3.84, 6.9], [8.54, 2.7, 8.21], [1.13, 4.68, 1.93], [10.32, 0.77, 4.0], [10.02, 3.58, 4.03], [3.46, 2.88, 1.88], [0.63, 1.89, 1.65]]}}, "density": {"method": "The volume that VASP's r²SCAN+rVV10 gave after the learned potential's quench.", "known_error": "It was 4% from the measured density (root mean square) in 45 oxide glasses and dense films.", "g_per_cm3": 2.86}, "thermal_conductivity": {"method": "Calculated by the harmonic theory of Allen and Feldman, in r²SCAN+rVV10 without spin, by our plane-wave PAW DFT code. That relaxed the cell's atoms again at its volume, to 0.003 eV/Å, and found its force constants by perturbation theory, at 500 eV and Γ. They were interpolated to 4×4×4 wavevectors, with the long-ranged forces of the Born charges. A mode's diffusivity sums its couplings to the others by the heat flux, and we gave that sum's delta function a Gaussian's standard deviation of 1.7 meV, which is four spacings of the lower half of the modes. The modes have Bose–Einstein statistics, and the structure is frozen at every temperature. Anharmonicity, the long free paths of sound waves, any electrons' heat and a film's interfaces are left out.", "known_error": "It usually reads low, and it failed its check on films. For about 55 bulk oxide glasses at room temperature, it gave a median 0.8 of the measured value, and 0.65 to 1.1 for eight in ten. About a quarter of those were measured as diffusivities, which we multiplied by our own heat capacities. For 19 oxide and nitride films the median was 0.8 too, but that range was 0.5 to 1.6, and it predicted the changes between one laboratory's films no better than assuming none. In–Zn and In–Ga–Zn oxides read 0.45 to 0.75, and no oxide of Hf or Zr could be checked. Other temperatures are nearly unchecked, and the cold values can be much lower still, as Si₃N₄'s was at 100 K.", "cautions": ["Some of these results are doubtful; see the notes after them."], "at_300_k_w_per_m_k": 1.2, "along_x_y_and_z_at_300_k_w_per_m_k": [1.23, 1.15, 1.22], "by_temperature_w_per_m_k": {"100 K": 0.465, "150 K": 0.733, "200 K": 0.935, "250 K": 1.09, "300 K": 1.2, "400 K": 1.35, "500 K": 1.45, "600 K": 1.51}, "notes_on_the_results": {"cautions": ["In this cell, halving or doubling the Gaussian changes the value at 100 K by 12%."]}}, "dielectric_response": {"method": "Perturbation theory in r²SCAN+rVV10 by our DFT code, on a shifted 2×2×2 mesh, with the ions' part from the harmonic modes at Γ. One soft mode can dominate that part in a cell.", "known_error": "These weren't themselves checked against measurements. In 356 oxide cells both constants were a median 2% above those of a method in VASP, whose static constant erred by about 25% against measured oxides. That one was 1.6 to 1.8 times too high for five of nine films with much La or Zr, and only 0.4 to 0.6 of the four highest measured constants, those of Nb₂O₅, SrTa₂O₆, LaLuO₃ and a bismuth borate.", "electronic_dielectric_constant": 3.24, "static_dielectric_constant": 7.1, "mean_born_charges_e": {"Al": 2.71, "N": -2.22, "O": -1.92, "Si": 3.24}}, "run_times": ["r²SCAN+rVV10 relaxation, perturbation theory with a field and Allen–Feldman sums in our DFT code (100 atoms): 419 s on 16 vCPUs (AMD EPYC)."]}